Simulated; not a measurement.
{"formula": "Ti2TaSb", "space_group": "P4/mmm", "property": "magnetic moments under pressure", "method": {"name": "r²SCAN, from cells of slightly less and more volume with the shape and atoms relaxed, at 0 K", "program": "dft", "known_error": "In our tests of r²SCAN on three strongly magnetic metals, the net moment's fall with pressure was within 12% of the measured one in two of them, but three times too small in YFe₂, and in 29 crystals whose d ln m/d ln V was 1 or more, another meta-GGA found no magnetic order in half, and typically differed by a factor of two in the rest."}, "notes": ["The values leave out spin–orbit coupling."], "caution": "The crystal's structure or ground state is in some doubt; see the notes after the results.", "structure": {"cell": {"a": 3.466, "c": 5.989}, "sites": [["Ti", "2g", 0, 0, 0.2462], ["Ta", "1c", 0.5, 0.5, 0], ["Sb", "1d", 0.5, 0.5, 0.5]], "relaxed_in": "r²SCAN", "starting_structure": "a calculated one from the Alexandria database"}, "values": {"log_moment_slope_with_log_volume": 7.23, "hydrostatic_bulk_modulus_GPa": 143}, "ground_state": {"method": "r²SCAN", "program": "dft", "energy_above_hull_meV_per_atom": 60, "magnetic_order": "ferromagnetic", "kind_of_order_is_decided_in_this_method": false}, "notes_on_the_results": {"notes": ["With 2% less and more volume (steps of 0.02 in ln V), and the shape and atoms relaxed, in the same magnetic order, the pressure changes by +2.99 and −2.75 GPa, which is a bulk modulus of 143 GPa. Each 1% of volume changes a by 0.36% and c by 0.28%.", "The integral of the spin density's size, which is 0.09 μB per atom, changes by −14.61% when squeezed and by +14.32% when stretched, so d ln m/d ln V is 7.23. The net moment changes by −0.042 and +0.040 μB per formula unit.", "The remaining notes are on the crystal's structure and ground state.", "The magnetic order is undecided, since the lowest states are too close to rank with confidence. DFT often gives a metal weak moments that the real one lacks, so this one's may not be real."]}, "run_times": {"this_property": ["r²SCAN relaxation in a fixed cell, 5 runs (4 atoms, 3,072 k-points, spin-polarised): from 13 s to 23 s (both of those: 3 steps) on 16 vCPUs (AMD EPYC), summing to 85 s."]}}